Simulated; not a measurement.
{"formula": "La3PtBi", "space_group": "Pnma", "property": "orbital make-up of the electronic states", "method": {"name": "r²SCAN+rVV10, with Löwdin's projections of the states", "program": "our DFT code", "known_error": "In our tests on 61 crystals, our DFT code and VASP agreed within 0.05 eV on a centre and 1 point on a share nine times in ten, but another choice of orbitals often changes a share by 10 to 60% of itself, and typically moves a centre by 0.1 eV, or by 0.3 for an early metal's d and 0.7 for a metal's p."}, "notes": ["Our DFT code projects the states on free atoms' orbitals, made orthogonal by Löwdin's method, and our own script averages over energy, so counts and shares are approximate.", "A shell's centre is the mean energy of the middle 80% of its filled states, over all its element's atoms, and its marks are the means around their 10% and 90% points. Its count includes its share of the bonds, so a formally empty shell has one too.", "Energies are from the Fermi level, and states are counted down to −12 eV, or −17 for La 5d, Bi 6s and Bi 6p. A shell may have gaps between its marks, so its centre is a mean and needn't be a level. Weight in a distant band can pull a mark far out, and the centre too.", "Densities of states are of both spins, and are converged to about 5%, except beside narrow peaks and in dips. Those at the Fermi level are averaged over about 0.1 eV, so beside a steep edge they take in its tail.", "The rest of the states lies in shells that aren't named, such as most elements' outer s, or in no orbital, as between the atoms. Most metals' empty p shells aren't projected on, so their neighbours' counts and shares take in part of that weight.", "The d shell of La is wide enough to take in part of the neighbours' states, so its weight in the filled states and at the Fermi level can be too high.", "The f shell of La is empty in the free atom, so its count is mixed in from other states, and its weight in the filled states and at the Fermi level depends much on the projection.", "These states are calculated without spin–orbit coupling, which would split Bi 6p and Pt 5d."], "caution": "The crystal's structure or ground state is in some doubt; see the notes after the results.", "structure": {"cell": {"a": 8.335, "b": 4.548, "c": 16.982}, "sites": [["La", "4c", 0.0129, 0.25, 0.0954], ["La", "4c", 0.1605, 0.25, 0.7063], ["La", "4c", 0.3571, 0.25, 0.9489], ["Pt", "4c", 0.2691, 0.25, 0.541], ["Bi", "4c", 0.1336, 0.25, 0.299]], "relaxed_in": "r²SCAN+rVV10", "starting_structure": "a calculated one from the Alexandria database"}, "values": {"filled_shells": {"La 5d": {"electrons_per_atom": 2.1, "centre_eV": -2.0, "lower_mark_eV": -4.6, "upper_mark_eV": -0.2}, "La 4f": {"electrons_per_atom": 0.1, "centre_eV": -2.09, "lower_mark_eV": -3.9, "upper_mark_eV": -0.2}, "Pt 5d": {"electrons_per_atom": 8.8, "centre_eV": -3.73, "lower_mark_eV": -4.0, "upper_mark_eV": -3.4}, "Bi 6s": {"electrons_per_atom": 1.6, "centre_eV": -10.85, "lower_mark_eV": -11.0, "upper_mark_eV": -10.5}, "Bi 6p": {"electrons_per_atom": 3.6, "centre_eV": -2.38, "lower_mark_eV": -3.4, "upper_mark_eV": -1.5}}, "states_at_the_fermi_level_per_eV_per_atom": 0.76, "mean_states_per_eV_per_atom_in_ranges_from_the_fermi_level": {"−1.5 to 0 eV": 0.55, "−0.3 to 0 eV": 0.87, "0 to 0.3 eV": 0.86, "0 to 1.5 eV": 1.19}, "shares_at_the_fermi_level_percent": {"La 5d": 74, "La 4f": 7, "Bi 6p": 3, "Pt 5d": 2, "the rest": 14}, "states_at_the_fermi_level_per_eV_per_atom_of_its_element": {"La 5d": 0.94, "La 4f": 0.085, "Pt 5d": 0.088, "Bi 6s": 0.014, "Bi 6p": 0.1}}, "ground_state": {"method": "r²SCAN+rVV10", "program": "our DFT code", "energy_above_hull_meV_per_atom": 41, "magnetic_order": "none"}, "notes_on_the_results": {"notes": ["Within 1.5 eV of the Fermi level the density of states, per eV and atom and averaged over about 0.1 eV, is highest (2.07) at the upper end of that range. Within 1.5 eV of the Fermi level it is lowest (0.13) at −1.20 eV.", "The remaining notes are on the crystal's structure and ground state.", "Started from a learned potential's guess instead, DFT relaxes the crystal into another form, with space group Pnma and 31.60 Å³ per atom, which is 31 meV per atom lower.", "Another structure of this formula, one from Alexandria in space group Pnma too but with its atoms arranged differently, lies 31 meV per atom below the crystal."]}, "run_times": {"this_property": ["Our DFT code, r²SCAN+rVV10 single point with density of states (20 atoms, 120 k-points, 480-point k-mesh for the density of states): 3.8 min on 16 vCPUs (Intel Xeon)."]}}